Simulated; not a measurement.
{"formula": "Ba2ScNbO6", "space_group": "Fm-3m", "property": "Bader charges", "method": {"name": "r²SCAN, with Bader's analysis of the density", "program": "our DFT code", "known_error": "In our tests on over 100 crystals, our DFT code's and VASP's mean charges of an element differed by 0.01 e in the median, and by about 0.3 e at most, in perchlorates, where our DFT code's match a calculation with all the electrons."}, "notes": ["A Bader charge is not an oxidation state: in a salt it's usually smaller, and in an alloy it also counts how the atoms share the space.", "Our own script averages the atoms' charges, and gives any maximum of the density on a bond between two like atoms of a non-metal or metalloid to those atoms.", "The remaining notes are on the crystal's structure and ground state.", "In a wide-gap oxide of Ti, V, Nb, Ta, Mo or W, the gap in r²SCAN is typically 0 to 15% below the measured edge of absorption, by our tests."], "structure": {"cell": {"a": 8.238}, "sites": [["Ba", "8c", 0.25, 0.25, 0.25], ["Sc", "4a", 0, 0, 0], ["Nb", "4b", 0.5, 0.5, 0.5], ["O", "24e", 0.2571, 0, 0]], "relaxed_in": "r²SCAN", "starting_structure": "a calculated one from the Materials Project"}, "values": {"mean_charges_e": {"Ba": 1.58, "Sc": 2.1, "Nb": 2.84, "O": -1.35}, "mean_basin_volumes_Å3": {"Ba": 21.7, "Sc": 8.3, "Nb": 8.8, "O": 13.2}}, "ground_state": {"method": "r²SCAN", "program": "our DFT code", "energy_above_hull_meV_per_atom": 0, "magnetic_order": "none"}, "run_times": {"this_property": ["Our DFT code, r²SCAN single point with Bader charges (10 atoms, 7×7×7 k-mesh): 8 s on 4 vCPUs (AMD EPYC)."]}}